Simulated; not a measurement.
{"formula": "CsBiSiS4", "space_group": "P2_1/c", "property": "shifts of the vibrations at Γ with pressure", "method": {"name": "harmonic modes at Γ, from force constants by displacements in r²SCAN+rVV10, in cells with 2% less and more volume, with the shape and atoms relaxed", "program": "The DFT code, with our own scripts for the modes and their slopes", "known_error": "In our tests on 14 insulators without moments, half of 62 measured slopes, all under 10 cm⁻¹ per GPa, were met within 0.4, and nine in ten within 1.1."}, "notes": ["A Grüneisen parameter is −d ln ν/d ln V, and a slope is that times the frequency over the bulk modulus, both at zero pressure and 0 K.", "Under 50 cm⁻¹ neither a Grüneisen parameter nor a slope counts as a value, since a small error in the forces can change them much.", "In our tests, two codes' Grüneisen parameters differed by up to 0.15 for lines above 170 cm⁻¹, and mostly by up to 0.4 for those from 90 to 150, and none under 90 was compared. For a line near 90 cm⁻¹ that pressure softens fast, they were −5.9 and −4.4.", "Polar modes are taken at their transverse frequencies.", "The cell's angles change too, so the axes' changes needn't add up to the volume's.", "The vibrations are calculated without spin–orbit coupling, which can shift them with such heavy atoms.", "The remaining notes are on the crystal's structure and ground state.", "Without spin–orbit coupling, the gap in r²SCAN+rVV10 of a compound of Pb, Bi or Po can be far wider than the real one, as it is in PbTe and Bi₂Te₃.", "With spin–orbit coupling a gap in r²SCAN+rVV10 is usually too narrow, so it needn't be nearer the real one than the gap without."], "values": {"highest_mode_slope_cm-1_per_GPa": 5.3, "highest_mode_gruneisen_parameter": 0.19, "least_gruneisen_parameter_of_modes_from_50_cm-1": -0.52, "modes": [{"frequency_cm-1": 32, "symmetry": "Ag", "allowed_in": "Raman", "gruneisen_parameter": null, "slope_cm-1_per_GPa": null, "kinetic_energy_and_motion": "Cs 70%, S 17%"}, {"frequency_cm-1": 35, "symmetry": "Au", "allowed_in": "infrared", "gruneisen_parameter": null, "slope_cm-1_per_GPa": null, "kinetic_energy_and_motion": "Cs 91%"}, {"frequency_cm-1": 36, "symmetry": "Bu", "allowed_in": "infrared", "gruneisen_parameter": null, "slope_cm-1_per_GPa": null, "kinetic_energy_and_motion": "Cs 71%, Bi 20%"}, {"frequency_cm-1": 38, "symmetry": "Bg", "allowed_in": "Raman", "gruneisen_parameter": null, "slope_cm-1_per_GPa": null, "kinetic_energy_and_motion": "Cs 90%"}, {"frequency_cm-1": 41, "symmetry": "Ag", "allowed_in": "Raman", "gruneisen_parameter": null, "slope_cm-1_per_GPa": null, "kinetic_energy_and_motion": "Cs 63%, Bi 29%"}, {"frequency_cm-1": 41, "symmetry": "Au", "allowed_in": "infrared", "gruneisen_parameter": null, "slope_cm-1_per_GPa": null, "kinetic_energy_and_motion": "Bi 82%"}, {"frequency_cm-1": 42, "symmetry": "Ag", "allowed_in": "Raman", "gruneisen_parameter": null, "slope_cm-1_per_GPa": null, "kinetic_energy_and_motion": "Bi 74%, Cs 15%"}, {"frequency_cm-1": 46, "symmetry": "Bg", "allowed_in": "Raman", "gruneisen_parameter": null, "slope_cm-1_per_GPa": null, "kinetic_energy_and_motion": "Cs 48%, Bi 38%"}, {"frequency_cm-1": 46, "symmetry": "Bu", "allowed_in": "infrared", "gruneisen_parameter": null, "slope_cm-1_per_GPa": null, "kinetic_energy_and_motion": "Cs 70%"}, {"frequency_cm-1": 51, "symmetry": "Au", "allowed_in": "infrared", "gruneisen_parameter": 1.1, "slope_cm-1_per_GPa": 2.8, "kinetic_energy_and_motion": "Cs 63%, Bi 34%"}, {"frequency_cm-1": 55, "symmetry": "Bg", "allowed_in": "Raman", "gruneisen_parameter": 1.0, "slope_cm-1_per_GPa": 2.6, "kinetic_energy_and_motion": "Cs 57%, Bi 27%"}, {"frequency_cm-1": 56, "symmetry": "Bu", "allowed_in": "infrared", "gruneisen_parameter": 1.4, "slope_cm-1_per_GPa": 3.9, "kinetic_energy_and_motion": "Bi 68%, Cs 20%"}, {"frequency_cm-1": 59, "symmetry": "Ag", "allowed_in": "Raman", "gruneisen_parameter": 0.7, "slope_cm-1_per_GPa": 2.0, "kinetic_energy_and_motion": "Bi 62%, Cs 33%"}, {"frequency_cm-1": 62, "symmetry": "Au", "allowed_in": "infrared", "gruneisen_parameter": 1.9, "slope_cm-1_per_GPa": 5.8, "kinetic_energy_and_motion": "Bi 55%, S 31%"}, {"frequency_cm-1": 62, "symmetry": "Ag", "allowed_in": "Raman", "gruneisen_parameter": 1.3, "slope_cm-1_per_GPa": 4.0, "kinetic_energy_and_motion": "Cs 80%"}, {"frequency_cm-1": 62, "symmetry": "Bg", "allowed_in": "Raman", "gruneisen_parameter": 0.7, "slope_cm-1_per_GPa": 2.1, "kinetic_energy_and_motion": "Bi 72%, Cs 18%"}, {"frequency_cm-1": 68, "symmetry": "Ag", "allowed_in": "Raman", "gruneisen_parameter": 1.0, "slope_cm-1_per_GPa": 3.3, "kinetic_energy_and_motion": "Bi 83%"}, {"frequency_cm-1": 70, "symmetry": "Au", "allowed_in": "infrared", "gruneisen_parameter": 2.2, "slope_cm-1_per_GPa": 7.5, "kinetic_energy_and_motion": "Cs 87%"}, {"frequency_cm-1": 72, "symmetry": "Bg", "allowed_in": "Raman", "gruneisen_parameter": 1.9, "slope_cm-1_per_GPa": 6.8, "kinetic_energy_and_motion": "Cs 58%, Bi 37%"}, {"frequency_cm-1": 77, "symmetry": "Bg", "allowed_in": "Raman", "gruneisen_parameter": 2.6, "slope_cm-1_per_GPa": 9.7, "kinetic_energy_and_motion": "S 53%, Bi 24%"}, {"frequency_cm-1": 79, "symmetry": "Ag", "allowed_in": "Raman", "gruneisen_parameter": 1.5, "slope_cm-1_per_GPa": 5.8, "kinetic_energy_and_motion": "S 63%, Cs 21%; stretches Bi–S"}, {"frequency_cm-1": 81, "symmetry": "Bu", "allowed_in": "infrared", "gruneisen_parameter": 2.1, "slope_cm-1_per_GPa": 8.5, "kinetic_energy_and_motion": "Cs 68%, Bi 23%"}, {"frequency_cm-1": 82, "symmetry": "Au", "allowed_in": "infrared", "gruneisen_parameter": 0.6, "slope_cm-1_per_GPa": 2.4, "kinetic_energy_and_motion": "S 67%, Bi 15%; stretches Bi–S"}, {"frequency_cm-1": 89, "symmetry": "Bu", "allowed_in": "infrared", "gruneisen_parameter": 3.5, "slope_cm-1_per_GPa": 15.3, "kinetic_energy_and_motion": "S 84%; turns SiS₄ groups"}, {"frequency_cm-1": 96, "symmetry": "Bg", "allowed_in": "Raman", "gruneisen_parameter": 2.1, "slope_cm-1_per_GPa": 9.8, "kinetic_energy_and_motion": "Bi 52%, S 34%"}, {"frequency_cm-1": 101, "symmetry": "Bu", "allowed_in": "infrared", "gruneisen_parameter": 1.3, "slope_cm-1_per_GPa": 6.5, "kinetic_energy_and_motion": "S 60%, Si 16%; shifts SiS₄ groups"}, {"frequency_cm-1": 104, "symmetry": "Ag", "allowed_in": "Raman", "gruneisen_parameter": 2.1, "slope_cm-1_per_GPa": 10.7, "kinetic_energy_and_motion": "S 74%"}, {"frequency_cm-1": 112, "symmetry": "Bg", "allowed_in": "Raman", "gruneisen_parameter": 2.2, "slope_cm-1_per_GPa": 12.4, "kinetic_energy_and_motion": "S 84%; turns SiS₄ groups"}, {"frequency_cm-1": 113, "symmetry": "Au", "allowed_in": "infrared", "gruneisen_parameter": 1.6, "slope_cm-1_per_GPa": 8.8, "kinetic_energy_and_motion": "S 75%"}, {"frequency_cm-1": 122, "symmetry": "Au", "allowed_in": "infrared", "gruneisen_parameter": 1.3, "slope_cm-1_per_GPa": 8.0, "kinetic_energy_and_motion": "S 77%"}, {"frequency_cm-1": 125, "symmetry": "Bu", "allowed_in": "infrared", "gruneisen_parameter": 1.6, "slope_cm-1_per_GPa": 10.1, "kinetic_energy_and_motion": "S 64%, Bi 29%"}, {"frequency_cm-1": 131, "symmetry": "Ag", "allowed_in": "Raman", "gruneisen_parameter": 1.2, "slope_cm-1_per_GPa": 7.8, "kinetic_energy_and_motion": "S 84%"}, {"frequency_cm-1": 136, "symmetry": "Bg", "allowed_in": "Raman", "gruneisen_parameter": 0.9, "slope_cm-1_per_GPa": 6.3, "kinetic_energy_and_motion": "S 78%, Si 17%; shifts SiS₄ groups"}, {"frequency_cm-1": 140, "symmetry": "Au", "allowed_in": "infrared", "gruneisen_parameter": 1.2, "slope_cm-1_per_GPa": 8.3, "kinetic_energy_and_motion": "S 84%; turns SiS₄ groups"}, {"frequency_cm-1": 141, "symmetry": "Ag", "allowed_in": "Raman", "gruneisen_parameter": 0.4, "slope_cm-1_per_GPa": 2.6, "kinetic_energy_and_motion": "S 76%, Si 19%; shifts SiS₄ groups"}, {"frequency_cm-1": 146, "symmetry": "Bu", "allowed_in": "infrared", "gruneisen_parameter": 0.9, "slope_cm-1_per_GPa": 6.7, "kinetic_energy_and_motion": "S 55%, Bi 25%, Si 19%; stretches Bi–S"}, {"frequency_cm-1": 153, "symmetry": "Bg", "allowed_in": "Raman", "gruneisen_parameter": 0.2, "slope_cm-1_per_GPa": 1.7, "kinetic_energy_and_motion": "S 87%; turns SiS₄ groups"}, {"frequency_cm-1": 154, "symmetry": "Bu", "allowed_in": "infrared", "gruneisen_parameter": -0.1, "slope_cm-1_per_GPa": -1.0, "kinetic_energy_and_motion": "S 89%; turns SiS₄ groups"}, {"frequency_cm-1": 158, "symmetry": "Ag", "allowed_in": "Raman", "gruneisen_parameter": 0.9, "slope_cm-1_per_GPa": 6.8, "kinetic_energy_and_motion": "S 95%; turns SiS₄ groups"}, {"frequency_cm-1": 159, "symmetry": "Au", "allowed_in": "infrared", "gruneisen_parameter": 0.0, "slope_cm-1_per_GPa": -0.3, "kinetic_energy_and_motion": "S 73%, Si 17%"}, {"frequency_cm-1": 162, "symmetry": "Bg", "allowed_in": "Raman", "gruneisen_parameter": 0.6, "slope_cm-1_per_GPa": 4.4, "kinetic_energy_and_motion": "S 71%, Bi 18%; stretches Bi–S"}, {"frequency_cm-1": 174, "symmetry": "Ag", "allowed_in": "Raman", "gruneisen_parameter": 0.63, "slope_cm-1_per_GPa": 5.4, "kinetic_energy_and_motion": "S 83%, Si 15%; stretches Bi–S"}, {"frequency_cm-1": 177, "symmetry": "Bu", "allowed_in": "infrared", "gruneisen_parameter": 0.58, "slope_cm-1_per_GPa": 5.0, "kinetic_energy_and_motion": "S 95%; bends SiS₄ groups"}, {"frequency_cm-1": 180, "symmetry": "Bg", "allowed_in": "Raman", "gruneisen_parameter": 0.39, "slope_cm-1_per_GPa": 3.5, "kinetic_energy_and_motion": "S 86%; turns SiS₄ groups"}, {"frequency_cm-1": 186, "symmetry": "Au", "allowed_in": "infrared", "gruneisen_parameter": 0.95, "slope_cm-1_per_GPa": 8.7, "kinetic_energy_and_motion": "S 77%; stretches Bi–S"}, {"frequency_cm-1": 191, "symmetry": "Bg", "allowed_in": "Raman", "gruneisen_parameter": 0.37, "slope_cm-1_per_GPa": 3.5, "kinetic_energy_and_motion": "S 92%; bends SiS₄ groups"}, {"frequency_cm-1": 194, "symmetry": "Au", "allowed_in": "infrared", "gruneisen_parameter": -0.34, "slope_cm-1_per_GPa": -3.3, "kinetic_energy_and_motion": "S 96%; bends SiS₄ groups"}, {"frequency_cm-1": 198, "symmetry": "Ag", "allowed_in": "Raman", "gruneisen_parameter": 0.32, "slope_cm-1_per_GPa": 3.2, "kinetic_energy_and_motion": "S 91%; bends SiS₄ groups"}, {"frequency_cm-1": 206, "symmetry": "Bu", "allowed_in": "infrared", "gruneisen_parameter": 0.13, "slope_cm-1_per_GPa": 1.3, "kinetic_energy_and_motion": "S 97%; turns SiS₄ groups"}, {"frequency_cm-1": 216, "symmetry": "Bg", "allowed_in": "Raman", "gruneisen_parameter": 0.0, "slope_cm-1_per_GPa": 0.0, "kinetic_energy_and_motion": "S 91%; bends SiS₄ groups"}, {"frequency_cm-1": 228, "symmetry": "Bu", "allowed_in": "infrared", "gruneisen_parameter": -0.06, "slope_cm-1_per_GPa": -0.7, "kinetic_energy_and_motion": "S 89%; bends SiS₄ groups"}, {"frequency_cm-1": 229, "symmetry": "Au", "allowed_in": "infrared", "gruneisen_parameter": -0.19, "slope_cm-1_per_GPa": -2.1, "kinetic_energy_and_motion": "S 87%; bends SiS₄ groups"}, {"frequency_cm-1": 233, "symmetry": "Ag", "allowed_in": "Raman", "gruneisen_parameter": 0.44, "slope_cm-1_per_GPa": 5.0, "kinetic_energy_and_motion": "S 94%; bends SiS₄ groups"}, {"frequency_cm-1": 243, "symmetry": "Bg", "allowed_in": "Raman", "gruneisen_parameter": -0.22, "slope_cm-1_per_GPa": -2.6, "kinetic_energy_and_motion": "S 93%; bends SiS₄ groups"}, {"frequency_cm-1": 244, "symmetry": "Ag", "allowed_in": "Raman", "gruneisen_parameter": -0.52, "slope_cm-1_per_GPa": -6.2, "kinetic_energy_and_motion": "S 91%; bends SiS₄ groups"}, {"frequency_cm-1": 245, "symmetry": "Au", "allowed_in": "infrared", "gruneisen_parameter": 0.06, "slope_cm-1_per_GPa": 0.7, "kinetic_energy_and_motion": "S 96%; bends SiS₄ groups"}, {"frequency_cm-1": 247, "symmetry": "Bu", "allowed_in": "infrared", "gruneisen_parameter": 0.11, "slope_cm-1_per_GPa": 1.3, "kinetic_energy_and_motion": "S 83%, Si 17%; bends SiS₄ groups"}, {"frequency_cm-1": 257, "symmetry": "Ag", "allowed_in": "Raman", "gruneisen_parameter": 0.0, "slope_cm-1_per_GPa": 0.0, "kinetic_energy_and_motion": "S 89%; bends SiS₄ groups"}, {"frequency_cm-1": 263, "symmetry": "Bu", "allowed_in": "infrared", "gruneisen_parameter": -0.16, "slope_cm-1_per_GPa": -2.1, "kinetic_energy_and_motion": "S 93%; bends SiS₄ groups"}, {"frequency_cm-1": 266, "symmetry": "Au", "allowed_in": "infrared", "gruneisen_parameter": 0.41, "slope_cm-1_per_GPa": 5.3, "kinetic_energy_and_motion": "S 87%; bends SiS₄ groups"}, {"frequency_cm-1": 273, "symmetry": "Bg", "allowed_in": "Raman", "gruneisen_parameter": -0.07, "slope_cm-1_per_GPa": -0.9, "kinetic_energy_and_motion": "S 92%; bends SiS₄ groups"}, {"frequency_cm-1": 276, "symmetry": "Bu", "allowed_in": "infrared", "gruneisen_parameter": 0.27, "slope_cm-1_per_GPa": 3.6, "kinetic_energy_and_motion": "S 91%; bends SiS₄ groups"}, {"frequency_cm-1": 283, "symmetry": "Ag", "allowed_in": "Raman", "gruneisen_parameter": 0.19, "slope_cm-1_per_GPa": 2.7, "kinetic_energy_and_motion": "S 93%; bends SiS₄ groups"}, {"frequency_cm-1": 283, "symmetry": "Au", "allowed_in": "infrared", "gruneisen_parameter": -0.02, "slope_cm-1_per_GPa": -0.3, "kinetic_energy_and_motion": "S 94%; bends SiS₄ groups"}, {"frequency_cm-1": 291, "symmetry": "Bg", "allowed_in": "Raman", "gruneisen_parameter": 0.34, "slope_cm-1_per_GPa": 4.9, "kinetic_energy_and_motion": "S 93%; bends SiS₄ groups"}, {"frequency_cm-1": 394, "symmetry": "Bg", "allowed_in": "Raman", "gruneisen_parameter": 0.33, "slope_cm-1_per_GPa": 6.5, "kinetic_energy_and_motion": "S 99%; stretches Si–S symmetrically"}, {"frequency_cm-1": 394, "symmetry": "Ag", "allowed_in": "Raman", "gruneisen_parameter": 0.34, "slope_cm-1_per_GPa": 6.7, "kinetic_energy_and_motion": "S 99%; stretches Si–S symmetrically"}, {"frequency_cm-1": 396, "symmetry": "Bu", "allowed_in": "infrared", "gruneisen_parameter": 0.33, "slope_cm-1_per_GPa": 6.4, "kinetic_energy_and_motion": "S 99%; stretches Si–S symmetrically"}, {"frequency_cm-1": 397, "symmetry": "Au", "allowed_in": "infrared", "gruneisen_parameter": 0.32, "slope_cm-1_per_GPa": 6.3, "kinetic_energy_and_motion": "S 99%; stretches Si–S symmetrically"}, {"frequency_cm-1": 494, "symmetry": "Au", "allowed_in": "infrared", "gruneisen_parameter": 0.4, "slope_cm-1_per_GPa": 9.7, "kinetic_energy_and_motion": "Si 61%, S 39%; stretches Si–S antisymmetrically"}, {"frequency_cm-1": 496, "symmetry": "Ag", "allowed_in": "Raman", "gruneisen_parameter": 0.4, "slope_cm-1_per_GPa": 9.8, "kinetic_energy_and_motion": "Si 61%, S 39%; stretches Si–S antisymmetrically"}, {"frequency_cm-1": 499, "symmetry": "Bu", "allowed_in": "infrared", "gruneisen_parameter": 0.39, "slope_cm-1_per_GPa": 9.5, "kinetic_energy_and_motion": "Si 60%, S 39%; stretches Si–S antisymmetrically"}, {"frequency_cm-1": 501, "symmetry": "Bg", "allowed_in": "Raman", "gruneisen_parameter": 0.38, "slope_cm-1_per_GPa": 9.5, "kinetic_energy_and_motion": "Si 62%, S 38%; stretches Si–S antisymmetrically"}, {"frequency_cm-1": 521, "symmetry": "Au", "allowed_in": "infrared", "gruneisen_parameter": 0.08, "slope_cm-1_per_GPa": 2.0, "kinetic_energy_and_motion": "Si 63%, S 37%; stretches Si–S antisymmetrically"}, {"frequency_cm-1": 523, "symmetry": "Ag", "allowed_in": "Raman", "gruneisen_parameter": 0.05, "slope_cm-1_per_GPa": 1.2, "kinetic_energy_and_motion": "Si 63%, S 37%; stretches Si–S antisymmetrically"}, {"frequency_cm-1": 523, "symmetry": "Bu", "allowed_in": "infrared", "gruneisen_parameter": 0.06, "slope_cm-1_per_GPa": 1.5, "kinetic_energy_and_motion": "Si 64%, S 36%; stretches Si–S antisymmetrically"}, {"frequency_cm-1": 525, "symmetry": "Bg", "allowed_in": "Raman", "gruneisen_parameter": 0.0, "slope_cm-1_per_GPa": 0.1, "kinetic_energy_and_motion": "Si 64%, S 36%; stretches Si–S antisymmetrically"}, {"frequency_cm-1": 547, "symmetry": "Ag", "allowed_in": "Raman", "gruneisen_parameter": 0.24, "slope_cm-1_per_GPa": 6.4, "kinetic_energy_and_motion": "Si 65%, S 34%; stretches Si–S antisymmetrically"}, {"frequency_cm-1": 554, "symmetry": "Bu", "allowed_in": "infrared", "gruneisen_parameter": 0.18, "slope_cm-1_per_GPa": 5.0, "kinetic_energy_and_motion": "Si 66%, S 34%; stretches Si–S antisymmetrically"}, {"frequency_cm-1": 558, "symmetry": "Bg", "allowed_in": "Raman", "gruneisen_parameter": 0.24, "slope_cm-1_per_GPa": 6.5, "kinetic_energy_and_motion": "Si 65%, S 35%; stretches Si–S antisymmetrically"}, {"frequency_cm-1": 568, "symmetry": "Au", "allowed_in": "infrared", "gruneisen_parameter": 0.19, "slope_cm-1_per_GPa": 5.3, "kinetic_energy_and_motion": "Si 66%, S 34%; stretches Si–S antisymmetrically"}], "bulk_modulus_GPa": 20, "percent_change_of_axes_for_1_percent_of_volume": {"a": 0.2, "b": 0.43, "c": 0.27}}, "structure": {"cell": {"a": 9.348, "b": 6.856, "c": 12.892, "beta": 109.01}, "sites": [["Cs", "4e", 0.0676, 0.2492, 0.3917], ["Bi", "4e", 0.448, 0.6606, 0.6307], ["Si", "4e", 0.3244, 0.7492, 0.3482], ["S", "4e", 0.1888, 0.7436, 0.4506], ["S", "4e", 0.2844, 0.5172, 0.2341], ["S", "4e", 0.2929, 0.4887, 0.756], ["S", "4e", 0.4406, 0.2169, 0.0533]], "relaxed_in": "r²SCAN+rVV10", "starting_structure": "a measured one from the Crystallography Open Database"}, "ground_state": {"method": "r²SCAN+rVV10", "program": "dft", "energy_above_hull_meV_per_atom": 0, "magnetic_order": "none"}, "notes_on_the_results": {"notes": ["A separate calculation of its harmonic spectrum, by frozen waves, found no imaginary mode at its own wavevectors."]}, "run_times": {"this_property": ["r²SCAN+rVV10 relaxation in a fixed cell, 9 runs (28 atoms, 48 k-points): from 26 s (3 steps) to 75 s (7 steps) on 16 vCPUs, summing to 6.8 min.", "r²SCAN+rVV10 finite-difference Γ-point phonons with their ground state, 3 runs (28 atoms, 24 k-points): 8.8 to 11 min each on 16 vCPUs (Intel Xeon), summing to 29 min.", "Together these used 9.7 vCPU-hours."]}}